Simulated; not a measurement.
{"material": "amorphous Al₆₄B₂₀Ti₁₆ oxide", "family": "silicate glasses and oxynitrides", "design": {"base": "Al", "second": "Ti", "second_percent": 16, "third": "B", "third_percent": 20, "fourth": null, "fourth_percent": 0, "nitrogen": 0}, "nominal_atomic_percent": {"Al": 24.81, "B": 7.75, "O": 61.24, "Ti": 6.2}, "method": "One cell of this glass, which learned potentials quenched from the melt and DFT then relaxed. One cell's values scatter about the glass's. Springs kept the hot anions from pairing. So fast a quench leaves more disorder than a real glass has, and the composition may really crystallise or unmix. VASP then calculated the cells in r²SCAN+rVV10 at one k-point, without spin. A cell counts as relaxed if no force is over 0.15 eV/Å. A learned potential proposes how the ions follow a strain or a field, and directions in which it slides are pinned. That can leave one cell's modulus a fifth too high. The moduli are Voigt's averages, an upper bound. Neighbours are counted within 1.32 times the cation's usual distance to its three nearest anions, and their means are over the cations. The mean bond length averages each kind of bond's median. The formation energy is from the elements' crystals and molecules, whose runs had their own cutoff and k-meshes, with no correction. The electrons' responses are plain r²SCAN's. The spectrum is of independent electrons on a finer mesh, with the empty bands raised by HSE06's shift. Tauc's line is fitted where α is 30,000 to 200,000 per cm, and no gap is given where it ends well below the cells' lowest transitions. The index is at 633 nm, from ε∞ in a finite field, with that spectrum's dispersion.", "check_against_measurements": {"summary": "Against measurements on dense films and bulk glasses of oxides and oxynitrides, this method's mean error, and its root-mean-square error in a change, were: density 1% low and 5% (45 cases); Young's modulus 18% low and 21% (29 cases); index 1% high and 3% (34 cases); dielectric constant κ 3% low and 37% (76 cases); Tauc gap 13% low and 23% (31 cases, and 1 with no value). Over amorphous materials of all sorts, they were 1% high and 2% for 50 bond lengths, and 1% high and 13% for 53 coordination numbers. No formation energy or thermal conductivity was compared.", "properties": {"density": {"bar": "met", "least_change_taken_as_resolved": "12%"}, "Young's modulus": {"bar": "missed, with an error in a change of 21% (23% among films), against a bar of 11% and 64% for predicting no change", "least_change_taken_as_resolved": "26%"}, "refractive index": {"bar": "missed, with an error in a change of 4.1% among films, against a bar of 3.5% and 19% for predicting no change", "least_change_taken_as_resolved": "7%"}, "dielectric constant κ": {"bar": "missed, with an error in a change of 37% (45% among films), against a bar of 15% and 90% for predicting no change", "least_change_taken_as_resolved": "57%"}, "Tauc gap": {"bar": "missed, with an error in a change of 23%, against a bar of 9% and 39% for predicting no change", "least_change_taken_as_resolved": "26%"}, "mean bond length": {"bar": "missed, with an error in a change of 2.7% among films, against a bar of 2% and 22% for predicting no change", "least_change_taken_as_resolved": "4%"}, "mean coordination number": {"bar": "missed, with an error in a change of 13% (15% among films), against a bar of 10% and 69% for predicting no change", "least_change_taken_as_resolved": "17%"}}}, "atoms_in_the_cell": {"Al": 24, "B": 8, "O": 60, "Ti": 6}, "density_g_per_cm3": 3.08, "youngs_modulus_gpa": 148.044, "mean_coordination": 4.605, "mean_bond_length_angstrom": 1.79, "formation_energy_ev_per_atom": -3.076, "bulk_modulus_gpa": 109.803, "shear_modulus_gpa": 58.043, "failures": [], "structure_from_the_learned_potential": {"cubic_cell_side_angstrom": 10.246, "positions_angstrom": {"Al": [[6.958, 2.423, 7.617], [5.427, 0.79, 0.511], [0.017, 3.378, 5.963], [3.238, 9.962, 9.181], [0.033, 5.726, 8.097], [3.373, 6.245, 2.516], [1.46, 3.452, 8.598], [7.804, 10.115, 8.568], [1.915, 2.993, 3.558], [9.236, 1.643, 10.032], [3.372, 2.014, 5.935], [1.024, 0.372, 5.112], [0.648, 9.312, 9.978], [5.995, 6.406, 1.448], [4.057, 2.781, 8.606], [7.428, 6.913, 9.127], [8.919, 2.658, 2.581], [8.336, 4.504, 10.243], [8.47, 1.012, 5.181], [1.544, 1.896, 0.716], [7.473, 8.25, 6.328], [9.53, 10.037, 2.446], [0.634, 5.12, 4.032], [3.064, 5.107, 5.083]], "B": [[5.0, 4.046, 6.142], [6.142, 4.739, 9.164], [9.109, 6.12, 5.817], [4.129, 8.606, 1.078], [7.188, 3.48, 4.832], [2.099, 8.697, 7.1], [7.303, 9.077, 0.867], [5.081, 0.017, 7.305]], "O": [[5.409, 2.311, 1.335], [0.117, 6.669, 3.247], [8.274, 1.619, 8.473], [4.259, 5.28, 6.547], [4.09, 3.454, 5.159], [5.776, 7.698, 6.013], [9.444, 4.893, 5.227], [1.719, 6.328, 5.16], [8.807, 5.81, 9.009], [7.968, 6.765, 5.457], [1.908, 0.345, 0.026], [10.097, 1.585, 5.76], [7.644, 3.523, 3.609], [3.208, 8.525, 0.047], [9.4, 10.09, 9.512], [1.643, 5.249, 8.734], [0.297, 9.601, 3.891], [8.403, 2.929, 0.852], [0.151, 8.728, 1.403], [4.631, 5.05, 1.794], [5.268, 3.057, 7.179], [4.667, 9.785, 1.407], [4.242, 0.594, 6.413], [8.144, 9.75, 5.879], [2.618, 2.49, 2.025], [0.172, 3.461, 3.226], [2.096, 6.197, 1.086], [4.314, 6.138, 4.153], [4.185, 6.565, 9.206], [0.703, 7.537, 9.539], [4.55, 7.43, 1.644], [2.572, 7.823, 3.099], [9.893, 6.72, 6.73], [10.152, 1.257, 1.506], [6.202, 5.953, 8.212], [2.699, 7.487, 7.387], [0.425, 2.617, 9.734], [8.635, 1.115, 3.462], [4.904, 4.083, 9.495], [7.955, 9.343, 1.965], [1.85, 9.573, 8.107], [0.007, 3.942, 7.578], [7.17, 3.802, 8.791], [7.567, 2.498, 5.811], [7.651, 8.354, 8.096], [2.645, 2.616, 7.477], [6.333, 0.562, 7.567], [2.286, 1.486, 4.615], [4.404, 1.133, 9.314], [4.637, 9.141, 8.035], [6.982, 7.773, 0.441], [2.388, 4.816, 3.297], [1.56, 3.839, 5.255], [6.741, 5.362, 0.196], [9.442, 5.489, 1.083], [2.779, 3.078, 9.921], [6.889, 10.138, 10.221], [6.715, 6.506, 3.052], [1.724, 9.099, 5.83], [6.279, 4.437, 5.389]], "Ti": [[0.283, 6.83, 1.36], [1.313, 7.874, 4.228], [4.122, 3.485, 1.08], [6.055, 6.297, 4.635], [4.599, 7.03, 7.518], [2.435, 6.722, 9.58]]}}, "structure_relaxed_by_dft": {"cubic_cell_side_angstrom": 10.222, "positions_angstrom": {"Al": [[6.942, 2.409, 7.584], [5.443, 0.806, 0.504], [0.016, 3.398, 6.011], [3.24, 9.936, 9.194], [0.093, 5.86, 8.186], [3.366, 6.23, 2.532], [1.448, 3.462, 8.589], [7.8, 10.087, 8.532], [1.903, 2.988, 3.552], [9.219, 1.619, 9.998], [3.362, 2.004, 5.917], [1.013, 0.375, 5.099], [0.676, 9.251, 9.869], [5.971, 6.383, 1.444], [4.04, 2.773, 8.584], [7.39, 6.892, 9.109], [8.89, 2.652, 2.559], [8.31, 4.469, 10.188], [8.451, 1.021, 5.161], [1.533, 1.89, 0.715], [7.463, 8.241, 6.313], [9.517, 9.999, 2.415], [0.608, 5.097, 4.02], [3.041, 5.098, 5.086]], "B": [[4.986, 4.045, 6.128], [6.111, 4.724, 9.132], [9.096, 6.114, 5.84], [4.105, 8.596, 1.106], [7.17, 3.486, 4.807], [2.089, 8.645, 7.088], [7.286, 9.047, 0.867], [5.06, 0.012, 7.3]], "O": [[5.407, 2.326, 1.328], [0.106, 6.643, 3.228], [8.266, 1.613, 8.437], [4.237, 5.275, 6.546], [4.073, 3.452, 5.143], [5.763, 7.702, 5.996], [9.419, 4.88, 5.244], [1.691, 6.316, 5.152], [8.77, 5.809, 8.992], [7.955, 6.758, 5.452], [1.902, 0.349, 0.016], [10.073, 1.605, 5.745], [7.619, 3.526, 3.579], [3.158, 8.5, 0.092], [9.393, 10.042, 9.457], [1.715, 5.238, 8.728], [0.296, 9.58, 3.866], [8.362, 2.899, 0.832], [0.165, 8.685, 1.339], [4.621, 5.05, 1.787], [5.25, 3.042, 7.159], [4.656, 9.782, 1.381], [4.207, 0.576, 6.414], [8.156, 9.732, 5.875], [2.609, 2.484, 2.023], [0.164, 3.456, 3.195], [2.101, 6.178, 1.104], [4.304, 6.13, 4.156], [4.231, 6.602, 9.219], [0.69, 7.43, 9.444], [4.545, 7.43, 1.679], [2.551, 7.817, 3.101], [9.879, 6.738, 6.742], [10.126, 1.239, 1.488], [6.181, 5.928, 8.158], [2.728, 7.449, 7.325], [0.416, 2.615, 9.714], [8.605, 1.108, 3.44], [4.866, 4.088, 9.464], [7.948, 9.289, 1.968], [1.83, 9.478, 8.141], [0.024, 4.014, 7.602], [7.139, 3.781, 8.759], [7.539, 2.495, 5.786], [7.609, 8.331, 8.08], [2.627, 2.607, 7.458], [6.319, 0.55, 7.542], [2.278, 1.479, 4.595], [4.405, 1.131, 9.288], [4.617, 9.11, 8.047], [6.939, 7.753, 0.436], [2.376, 4.814, 3.295], [1.545, 3.831, 5.247], [6.717, 5.355, 0.176], [9.44, 5.424, 1.06], [2.769, 3.059, 9.905], [6.896, 10.124, 10.199], [6.734, 6.481, 3.035], [1.69, 9.086, 5.839], [6.259, 4.444, 5.366]], "Ti": [[0.275, 6.789, 1.349], [1.285, 7.85, 4.226], [4.102, 3.478, 1.08], [6.052, 6.293, 4.61], [4.618, 7.026, 7.491], [2.495, 6.685, 9.585]]}}, "run_times": ["melt and quench on the learned potential PET-MAD-S 1.6 (with VASP's single points, to correct its pressure), 6 runs (98 atoms): 6,697 to 7,111 s each on 4 vCPUs (AMD EPYC).", "r²SCAN+rVV10 relaxation in VASP, 6 runs (98 atoms): 319 to 469 s each on 16 vCPUs (AMD EPYC).", "r²SCAN response to a field in VASP, 4 runs (98 atoms): 936 to 1,199 s each on 16 vCPUs (AMD EPYC, Intel Xeon).", "r²SCAN+rVV10 force constants in VASP, 4 runs (98 atoms): 413 to 609 s each on 16 vCPUs (AMD EPYC, Intel Xeon).", "r²SCAN+rVV10 elastic constants in VASP, 6 runs (98 atoms): 689 to 1,585 s each on 16 vCPUs (AMD EPYC, Intel Xeon).", "HSE06 levels in VASP, 4 runs (98 atoms): 119 to 144 s each on 16 vCPUs (AMD EPYC).", "r²SCAN optical spectrum in VASP, 4 runs (98 atoms): 456 to 688 s each on 16 vCPUs (AMD EPYC, Intel Xeon)."]}